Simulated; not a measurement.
{"formula": "Rb2NaGeAs2", "space_group": "Ibam", "property": "relaxed structure and formation energy", "method": {"name": "r²SCAN+rVV10", "program": "dft"}, "notes": ["A learned potential took the relaxation's first steps, and DFT finished it. No distortion of lower symmetry was looked for, except any that an order of spins or orbitals brings, so the crystal may be unstable against one.", "The hull is built from a list of measured and predicted phases of these elements, in the same method. Most of those were relaxed by a learned potential and then loosely by DFT, which in a few left the potential's cell as it was.", "The states at the Fermi level are averaged over about 0.1 eV.", "Our list of phases has no other structure of this formula, so none was compared."], "structure": {"cell": {"a": 6.838, "b": 15.405, "c": 6.697}, "sites": [["Rb", "8j", 0.2359, 0.1736, 0], ["Na", "4a", 0, 0, 0.25], ["Ge", "4b", 0.5, 0, 0.25], ["As", "8j", 0.2108, 0.4074, 0]], "relaxed_in": "r²SCAN+rVV10", "before_relaxation": {"source": "a calculated one from the Alexandria database", "space_group": "Ibam", "cell": {"a": 6.993, "b": 15.799, "c": 6.783}, "sites": [["Rb", "8j", 0.2417, 0.1729, 0], ["Na", "4a", 0, 0, 0.25], ["Ge", "4b", 0.5, 0, 0.25], ["As", "8j", 0.2099, 0.4085, 0]]}}, "values": {"formation_energy_eV_per_atom": -0.459, "energy_above_hull_meV_per_atom": 56, "cohesive_energy_eV_per_atom": 2.62, "band_gap_eV": 0.0, "states_at_fermi_level_per_eV_per_atom": 0.24, "unenhanced_sommerfeld_coefficient_mJ_per_K2_per_mol_of_atoms": 0.58, "density_g_per_cm3": 3.92, "volume_Å3_per_atom": 29.39, "magnetic_order": "none", "dimensions_of_bonding": 3, "is_polar": false, "nearest_neighbours_Å": {"Ge–As": 2.63, "Na–As": 2.96, "Rb–As": 3.48}, "neighbours": {"Rb": "5 As at 3.48 to 3.80 Å, 2 Na at 3.54 Å and 2 Ge at 3.64 Å [1 more As at 4.12 Å]", "Na": "4 As at 2.96 Å [NaAs₄ tetrahedron, angles 96 to 122°]", "Ge": "4 As at 2.63 Å [GeAs₄ tetrahedron, angles 101 to 114°]", "As": "2 Ge at 2.63 Å (79° apart), 2 Na at 2.96 Å and 5 Rb at 3.48 to 3.80 Å"}, "shortest_distances_of_other_pairs_Å": {"Na–Na": 3.35, "Ge–Ge": 3.35, "Na–Ge": 3.42}, "lowest_mixture_of_other_formulas": [{"formula": "Rb2GeAs2", "space_group": "Ibam", "share_of_atoms": 0.435, "formation_energy_eV_per_atom": -0.52, "structure_is_by_analogy": true}, {"formula": "Na8GeAs4", "space_group": "Fd-3m", "share_of_atoms": 0.264, "formation_energy_eV_per_atom": -0.536, "structure_is_by_analogy": true}, {"formula": "Rb5GeAs3", "space_group": "Pnma", "share_of_atoms": 0.234, "formation_energy_eV_per_atom": -0.548, "structure_is_by_analogy": true}, {"formula": "Rb7NaGe8", "space_group": "Pa-3", "share_of_atoms": 0.067, "formation_energy_eV_per_atom": -0.288, "structure_is_from": "the Materials Project"}], "energy_above_that_mixture_meV_per_atom": 56}, "notes_on_the_results": {"notes": ["Through its 4 As, Na shares edges with 2 Na and 2 Ge, and corners with 4 Ge. Through its 4 As, Ge shares edges with 2 Na and 2 Ge, and corners with 4 Na. That count leaves out Rb.", "The formation energy is relative to bcc Rb, bcc Na, diamond Ge and grey As.", "No moments survive from a start with parallel spins.", "Its electrons could fill whole bands, but these overlap the next by at least 0.71 eV."], "on_the_method": {"known_error": "On compounds with a large volume per atom in our tests, it missed measured formation enthalpies by 0.06 eV per atom and volumes by 1.7% on average. Its competing phases and elements may have used any of our builds. Put on one zero, their energies agreed within 0.13 meV per atom in nine of ten, but about one magnetic run in fifty ended in another state."}}, "run_times": {"relaxation_and_ground_state": ["The learned potential PET-MAD, first guess at the structure, which DFT may not use (12 atoms): 9 s on 4 vCPUs (AMD EPYC).", "r²SCAN+rVV10 single point, 2 runs (12 atoms): 20 s (32 k-points, spin-polarised) and 21 s (120 k-points, light settings) on 4 vCPUs (Intel Xeon).", "r²SCAN+rVV10 single point, 2 runs (12 atoms): 9 s (256 k-points) and 12 s (120 k-points, spin-polarised, light settings) on 16 vCPUs (Intel Xeon).", "r²SCAN+rVV10 relaxation (12 atoms, 120 k-points, 5 steps): 20 s on 16 vCPUs (Intel Xeon).", "r²SCAN+rVV10 single point with band energies (12 atoms, 128 k-points, bands at 115 k-points): 20 s on 16 vCPUs (Intel Xeon).", "Together these used 20 vCPU-minutes."]}}